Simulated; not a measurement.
{"material": "amorphous Si₃₈H₂₉C₂₁N₁₂ at 2.510 g/cm³", "family": "covalent amorphous films", "design": {"base": "Si", "second": "H", "second_percent": 29, "third": "N", "third_percent": 12, "fourth": "C", "fourth_percent": 21, "packing": 104}, "nominal_atomic_percent": {"C": 21.0, "H": 29.0, "N": 12.0, "Si": 38.0}, "method": "One cell of this glass, which learned potentials quenched from the melt and DFT then relaxed. One cell's values scatter about the glass's. Springs hindered gas molecules from forming while it was hot, and where there is Si they also hinder any O from bonding to C or H. The density is an input. So fast a quench leaves far more dangling bonds than a real film has, and the composition may really crystallise or unmix. VASP then calculated the cells in r²SCAN+rVV10 at one k-point, without spin. A cell counts as relaxed if no force is over 0.15 eV/Å. A learned potential proposes how the ions follow a strain or a field, and directions in which it slides are pinned. That can leave one cell's modulus a fifth too high. The moduli are Voigt's averages, an upper bound. Neighbours are counted within 0.4 Å of the sum of their covalent radii but not across four-membered rings, and their means are over the atoms other than hydrogen. The mean bond length averages each kind of bond's median, and leaves out bonds to hydrogen. The formation energy is from the elements' crystals and molecules, whose runs had their own cutoff and k-meshes, with no correction. The electrons' responses are plain r²SCAN's. The spectrum is of independent electrons on a finer mesh, with the empty bands raised by HSE06's shift. The index is at 633 nm, from ε∞ in a finite field, with that spectrum's dispersion. A defect's absorption can pull a cell's index below √ε∞.", "check_against_measurements": {"summary": "Against measurements on deposited films, at their measured densities, this method's mean error, and its root-mean-square error in a change, were: Young's modulus 15% high and 31% (9 cases, and 4 with no value); index 31% high and 76% (10 cases, and 7 with no value); dielectric constant κ 4% low and 23% (13 cases, and 1 with no value). Over amorphous materials of all sorts, they were 1% high and 2% for 50 bond lengths, and 1% high and 13% for 53 coordination numbers. The index did no better than predicting no change. No formation energy or thermal conductivity was compared.", "properties": {"Young's modulus": {"bar": "missed, with an error in a change of 31%, against a bar of 22% and 143% for predicting no change", "least_change_taken_as_resolved": "37%"}, "dielectric constant κ": {"bar": "missed, with an error in a change of 23%, against a bar of 15% and 40% for predicting no change", "least_change_taken_as_resolved": "27%"}, "mean bond length": {"bar": "missed, with an error in a change of 2.7% among films, against a bar of 2% and 22% for predicting no change", "least_change_taken_as_resolved": "4%"}, "mean coordination number": {"bar": "missed, with an error in a change of 13% (15% among films), against a bar of 10% and 69% for predicting no change", "least_change_taken_as_resolved": "17%"}}, "failed": {"refractive index": "an error in a change of 76%, against a bar of 3.5% and 18% for predicting no change"}}, "atoms_in_the_cell": {"C": 26, "H": 35, "N": 15, "Si": 47}, "density_g_per_cm3": 2.51, "youngs_modulus_gpa": 181.707, "mean_coordination": 3.818, "mean_bond_length_angstrom": 1.859, "formation_energy_ev_per_atom": -0.195, "pressure_gpa": 0.522, "bulk_modulus_gpa": 109.736, "shear_modulus_gpa": 74.226, "failures": [], "structure_from_the_learned_potential": {"cubic_cell_side_angstrom": 10.75, "positions_angstrom": {"C": [[3.201, 3.062, 2.674], [0.71, 4.734, 2.654], [6.191, 7.098, 9.95], [6.122, 9.96, 0.663], [6.056, 4.128, 3.447], [0.948, 5.853, 7.883], [8.606, 5.58, 3.667], [6.3, 6.977, 2.225], [6.893, 2.282, 0.111], [9.828, 3.047, 10.314], [4.946, 4.9, 6.453], [10.626, 6.237, 0.011], [0.653, 9.378, 0.706], [4.805, 4.849, 0.826], [3.215, 3.531, 8.075], [3.026, 10.736, 1.747], [3.008, 7.381, 5.792], [3.757, 8.02, 0.646], [0.643, 1.788, 1.703], [4.27, 2.329, 5.305], [1.645, 1.169, 9.779], [4.781, 8.873, 3.438], [1.921, 4.366, 5.401], [8.811, 2.835, 2.474], [8.547, 8.257, 0.57], [1.987, 4.012, 10.704]], "H": [[5.634, 7.67, 6.329], [8.063, 8.311, 3.997], [10.382, 10.426, 3.016], [7.01, 6.396, 7.331], [7.326, 0.392, 8.832], [2.225, 6.371, 1.247], [9.793, 10.21, 9.538], [8.042, 2.543, 5.183], [5.685, 8.862, 4.057], [1.411, 8.081, 9.372], [3.61, 0.244, 4.341], [8.771, 0.508, 4.195], [4.186, 9.818, 6.249], [6.549, 6.732, 4.886], [8.59, 7.822, 6.103], [3.802, 10.386, 9.869], [5.428, 9.49, 8.597], [9.38, 5.832, 6.419], [4.313, 6.991, 8.097], [9.899, 1.1, 8.283], [0.122, 8.595, 6.436], [1.761, 1.038, 3.972], [8.081, 2.57, 8.37], [0.016, 9.313, 4.498], [7.814, 9.805, 2.806], [7.582, 4.752, 5.922], [3.556, 1.51, 5.323], [3.543, 0.806, 7.915], [2.872, 8.979, 8.049], [3.869, 8.674, 10.515], [8.541, 5.095, 4.65], [6.552, 0.732, 5.798], [10.732, 0.032, 5.533], [0.699, 10.157, 7.998], [8.948, 9.976, 7.069]], "N": [[10.222, 3.475, 7.226], [7.8, 5.037, 0.739], [8.973, 0.384, 0.94], [4.263, 1.959, 0.207], [5.468, 1.161, 2.738], [8.725, 5.272, 8.849], [10.519, 2.6, 4.495], [3.617, 5.915, 3.376], [5.737, 2.223, 7.875], [6.153, 4.52, 9.148], [2.115, 8.374, 3.16], [0.423, 6.713, 4.847], [9.652, 7.943, 8.552], [1.458, 1.673, 6.743], [10.358, 7.493, 2.633]], "Si": [[4.831, 2.64, 3.503], [8.648, 8.925, 9.569], [10.646, 3.079, 2.805], [3.178, 0.637, 10.745], [2.326, 9.015, 1.55], [5.109, 5.506, 2.55], [10.365, 5.988, 3.469], [4.302, 6.366, 10.428], [2.392, 4.565, 3.549], [6.322, 4.191, 5.395], [0.627, 3.002, 5.936], [3.471, 3.794, 6.182], [0.587, 8.15, 3.864], [0.847, 2.535, 0.011], [5.652, 1.123, 0.975], [9.5, 8.599, 6.956], [1.123, 10.739, 6.461], [7.414, 7.028, 3.737], [5.267, 8.488, 1.695], [6.86, 1.771, 9.044], [0.703, 10.259, 9.739], [8.912, 1.972, 4.179], [6.313, 9.003, 9.678], [9.948, 5.152, 7.573], [7.864, 9.841, 1.341], [3.56, 3.456, 0.862], [6.334, 4.107, 0.057], [1.213, 5.364, 0.965], [7.071, 5.93, 8.708], [4.293, 10.617, 3.119], [10.559, 0.1, 1.62], [2.911, 9.129, 6.566], [3.427, 7.597, 3.958], [5.898, 2.029, 6.14], [1.559, 6.143, 6.037], [4.555, 6.723, 6.666], [10.259, 7.839, 0.995], [7.277, 6.856, 0.706], [0.351, 7.078, 9.106], [7.782, 4.32, 2.633], [2.446, 4.932, 9.069], [5.051, 3.829, 8.054], [8.634, 2.068, 0.777], [2.488, 1.811, 8.168], [9.323, 4.902, 10.423], [9.64, 2.524, 8.525], [2.18, 1.437, 2.617]]}}, "structure_relaxed_by_dft": {"cubic_cell_side_angstrom": 10.75, "positions_angstrom": {"C": [[3.185, 3.085, 2.683], [0.704, 4.737, 2.659], [6.146, 7.058, 9.982], [6.134, 9.943, 0.672], [6.068, 4.13, 3.449], [0.964, 5.864, 7.925], [8.595, 5.567, 3.682], [6.301, 6.97, 2.247], [6.867, 2.253, 0.1], [9.802, 3.041, 10.329], [4.963, 4.922, 6.445], [10.565, 6.213, 0.047], [0.59, 9.349, 0.806], [4.792, 4.835, 0.835], [3.222, 3.556, 8.057], [3.068, 10.727, 1.754], [3.01, 7.397, 5.798], [3.768, 8.023, 0.66], [0.666, 1.791, 1.673], [4.251, 2.355, 5.293], [1.624, 1.259, 9.691], [4.773, 8.866, 3.475], [1.913, 4.415, 5.404], [8.814, 2.832, 2.453], [8.512, 8.232, 0.569], [1.972, 4.05, 10.708]], "H": [[5.642, 7.682, 6.331], [8.001, 8.303, 4.108], [10.392, 10.549, 3.069], [6.99, 6.428, 7.345], [7.253, 0.357, 8.804], [2.182, 6.431, 1.262], [9.199, 10.252, 9.518], [7.995, 2.625, 5.119], [5.667, 8.846, 4.109], [1.618, 7.79, 9.678], [3.629, 0.263, 4.39], [8.717, 0.534, 4.228], [4.214, 9.8, 6.207], [6.508, 6.648, 4.909], [8.799, 7.76, 6.088], [4.2, 10.643, 9.772], [5.368, 9.396, 8.635], [9.401, 5.815, 6.427], [4.287, 6.978, 8.108], [9.931, 1.024, 8.319], [0.281, 8.59, 6.488], [1.766, 1.043, 3.941], [8.13, 2.508, 8.404], [10.659, 9.29, 4.51], [7.831, 9.74, 2.827], [7.599, 4.705, 5.934], [3.483, 1.588, 5.289], [3.509, 0.834, 7.834], [2.887, 9.004, 8.024], [3.87, 8.688, 10.53], [8.527, 5.06, 4.655], [6.537, 0.738, 5.814], [0.195, 0.104, 5.228], [0.474, 10.41, 7.633], [8.977, 9.92, 7.023]], "N": [[10.239, 3.463, 7.246], [7.774, 5.009, 0.764], [8.963, 0.378, 0.975], [4.196, 1.958, 0.245], [5.461, 1.166, 2.748], [8.707, 5.277, 8.857], [10.506, 2.642, 4.481], [3.61, 5.921, 3.374], [5.746, 2.247, 7.857], [6.151, 4.52, 9.148], [2.089, 8.383, 3.174], [0.423, 6.719, 4.853], [9.718, 7.946, 8.583], [1.52, 1.746, 6.64], [10.321, 7.464, 2.656]], "Si": [[4.819, 2.649, 3.485], [8.634, 8.898, 9.554], [10.659, 3.074, 2.775], [3.15, 0.503, 10.63], [2.288, 9.05, 1.527], [5.099, 5.506, 2.546], [10.358, 5.976, 3.494], [4.298, 6.373, 10.467], [2.382, 4.578, 3.551], [6.323, 4.194, 5.389], [0.64, 3.037, 5.914], [3.463, 3.824, 6.176], [0.549, 8.165, 3.861], [0.862, 2.54, 10.722], [5.58, 1.095, 0.961], [9.64, 8.587, 6.975], [1.131, 0.069, 6.356], [7.395, 7.006, 3.78], [5.262, 8.494, 1.722], [6.848, 1.751, 9.032], [1.274, 9.996, 9.759], [8.911, 1.996, 4.161], [6.312, 8.947, 9.683], [9.959, 5.147, 7.603], [7.867, 9.827, 1.355], [3.53, 3.447, 0.861], [6.302, 4.078, 0.057], [1.194, 5.393, 0.974], [7.066, 5.935, 8.722], [4.286, 10.617, 3.155], [10.571, 0.087, 1.624], [2.907, 9.175, 6.545], [3.399, 7.608, 3.964], [5.858, 2.021, 6.131], [1.552, 6.177, 6.052], [4.548, 6.745, 6.672], [10.23, 7.847, 1.023], [7.255, 6.834, 0.718], [0.399, 7.102, 9.195], [7.79, 4.315, 2.623], [2.423, 4.933, 9.063], [5.048, 3.845, 8.052], [8.622, 2.05, 0.771], [2.457, 1.838, 8.146], [9.297, 4.877, 10.434], [9.745, 2.459, 8.554], [2.204, 1.429, 2.584]]}}, "run_times": ["melt and quenches on learned NEPs in LAMMPS, and an anneal on PET-MAD-S 1.6, 6 runs (123 to 127 atoms): 6,992 to 7,462 s each on 4 vCPUs (AMD EPYC).", "r²SCAN+rVV10 relaxation in VASP, 6 runs (123 to 127 atoms): 202 to 1,159 s each on 16 vCPUs (AMD EPYC, Intel Xeon).", "r²SCAN response to a field in VASP, 4 runs (123 to 127 atoms): 530 to 1,176 s each on 16 vCPUs (AMD EPYC, Intel Xeon).", "r²SCAN+rVV10 force constants in VASP, 3 runs (123 to 127 atoms): 577 to 1,035 s each on 16 vCPUs (AMD EPYC).", "r²SCAN+rVV10 elastic constants in VASP, 6 runs (123 to 127 atoms): 539 to 1,210 s each on 16 vCPUs (AMD EPYC, Intel Xeon).", "HSE06 levels in VASP, 4 runs (123 to 127 atoms): 72 to 136 s each on 16 vCPUs (AMD EPYC, Intel Xeon).", "r²SCAN optical spectrum in VASP, 4 runs (123 to 127 atoms): 389 to 690 s each on 16 vCPUs (AMD EPYC, Intel Xeon).", "r²SCAN+rVV10 force constants in VASP, with no result: 409 s on 16 vCPUs (AMD EPYC)."]}